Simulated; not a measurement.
{"formula": "V5Au", "space_group": "Cmmm", "property": "Bader charges", "method": {"name": "r²SCAN, with Bader's analysis of the density", "program": "our DFT code", "known_error": "In our tests on over 100 crystals, our DFT code's and VASP's mean charges of an element differed by 0.01 e in the median, and by about 0.3 e at most, in perchlorates, where our DFT code's match a calculation with all the electrons."}, "notes": ["Sites are numbered by element in the order of the structure's list, and are given only where an element's atoms differ by 0.05 e or more.", "A Bader charge is not an oxidation state: in a salt it's usually smaller, and in an alloy it also counts how the atoms share the space.", "Our own script averages the atoms' charges, and gives any maximum of the density on a bond between two like atoms of a non-metal or metalloid to those atoms.", "Electrons between the atoms, as in an electride, count as an atom's unless the density has a maximum there.", "The values leave out spin–orbit coupling.", "The remaining notes are on the crystal's structure and ground state.", "r²SCAN can give a metal moments that are too large, or that the real one lacks, and can choose the wrong order."], "caution": "The crystal's structure or ground state is in some doubt; see the notes after the results.", "values": {"mean_charges_e": {"V": 0.34, "Au": -1.69}, "charges_of_unlike_sites_e": {"V1": 0.67, "V2": 0.32, "V3": 0.19}, "mean_basin_volumes_Å3": {"V": 12.5, "Au": 21.9}}, "structure": {"cell": {"a": 4.364, "b": 12.425, "c": 3.112}, "sites": [["V", "2a", 0, 0, 0], ["V", "4i", 0, 0.3209, 0], ["V", "4j", 0, 0.1663, 0.5], ["Au", "2c", 0.5, 0, 0.5]], "relaxed_in": "r²SCAN", "starting_structure": "a calculated one from the Alexandria database"}, "ground_state": {"method": "r²SCAN", "program": "our DFT code", "energy_above_hull_meV_per_atom": 30, "magnetic_order": "antiferromagnetic"}, "notes_on_the_results": {"notes": ["The remaining notes are on the crystal's structure and ground state.", "In its magnetic order, a distortion strains the crystal by up to 0.2%, which is averaged out in the structure that is given."]}, "run_times": {"this_property": ["Our DFT code, r²SCAN single point with Bader charges (12 atoms, 576 k-points, spin-polarised): 85 s on 16 vCPUs (Intel Xeon)."]}}